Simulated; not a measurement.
{"formula": "Mg2RuIr5B2", "space_group": "P4/mbm", "property": "orbital make-up of the electronic states", "method": {"name": "r²SCAN, with Löwdin's projections of the states", "program": "our DFT code", "known_error": "In our tests on 61 crystals, our DFT code and VASP agreed within 0.05 eV on a centre and 1 point on a share nine times in ten, but another choice of orbitals often changes a share by 10 to 60% of itself, and typically moves a centre by 0.1 eV, or by 0.3 for an early metal's d and 0.7 for a metal's p."}, "notes": ["Our DFT code projects the states on free atoms' orbitals, made orthogonal by Löwdin's method, and our own script averages over energy, so counts and shares are approximate.", "A shell's centre is the mean energy of the middle 80% of its filled states, over all its element's atoms, and its marks are the means around their 10% and 90% points. Its count includes its share of the bonds, so a formally empty shell has one too.", "Energies are from the Fermi level, and states are counted down to −12 eV, or −17 for B 2p. A shell may have gaps between its marks, so its centre is a mean and needn't be a level. Weight in a distant band can pull a mark far out, and the centre too.", "Densities of states are of both spins, and are converged to about 5%, except beside narrow peaks and in dips. Those at the Fermi level are averaged over about 0.1 eV, so beside a steep edge they take in its tail.", "The rest of the states lies in shells that aren't named, such as most elements' outer s, or in no orbital, as between the atoms. Most metals' empty p shells aren't projected on, so their neighbours' counts and shares take in part of that weight.", "These states are calculated without spin–orbit coupling, which would split Ir 5d.", "The remaining notes are on the crystal's structure and ground state.", "The magnetic orders were compared without spin–orbit coupling, which is strong on Ru, and can change which is lowest.", "r²SCAN can give a metal moments that are too large, or that the real one lacks, and can choose the wrong order."], "structure": {"cell": {"a": 9.545, "c": 2.902}, "sites": [["Mg", "4g", 0.1774, 0.6774, 0], ["Ru", "2a", 0, 0, 0], ["Ir", "2c", 0, 0.5, 0.5], ["Ir", "8j", 0.0721, 0.2203, 0.5], ["B", "4g", 0.3773, 0.8773, 0]], "relaxed_in": "r²SCAN", "starting_structure": "a calculated one from the Alexandria database"}, "values": {"filled_shells": {"Ru 4d": {"electrons_per_atom": 7.0, "centre_eV": -3.67, "lower_mark_eV": -5.9, "upper_mark_eV": -1.0}, "Ir 5d": {"electrons_per_atom": 8.0, "centre_eV": -3.62, "lower_mark_eV": -6.7, "upper_mark_eV": -1.3}, "B 2p": {"electrons_per_atom": 2.7, "centre_eV": -5.65, "lower_mark_eV": -8.1, "upper_mark_eV": -1.8}}, "states_at_the_fermi_level_per_eV_per_atom": 0.28, "mean_states_per_eV_per_atom_in_ranges_from_the_fermi_level": {"−1.5 to 0 eV": 0.53, "−0.3 to 0 eV": 0.25, "0 to 0.3 eV": 0.48, "0 to 1.5 eV": 0.54}, "shares_at_the_fermi_level_percent": {"Ir 5d": 51, "Ru 4d": 25, "B 2p": 9, "the rest": 15}, "states_at_the_fermi_level_per_eV_per_atom_of_its_element": {"Ru 4d": 0.69, "Ir 5d": 0.28, "B 2p": 0.13}}, "ground_state": {"method": "r²SCAN", "program": "our DFT code", "energy_above_hull_meV_per_atom": 45, "magnetic_order": "antiferromagnetic"}, "notes_on_the_results": {"notes": ["Within 1.5 eV of the Fermi level the density of states, per eV and atom and averaged over about 0.1 eV, is highest (0.96) at −1.15 eV. Within 1.5 eV of the Fermi level it is lowest (0.25) at −0.05 eV.", "The remaining notes are on the crystal's structure and ground state.", "Spin–orbit coupling takes the ground state's density of states at the Fermi level from 0.28 to 0.35 per eV per atom."]}, "run_times": {"this_property": ["Our DFT code, r²SCAN single point with density of states (40 atoms, 96 k-points, 588-point k-mesh for the density of states, spin-polarised): 3.8 min on 16 vCPUs (Intel Xeon)."]}}